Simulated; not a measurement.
{"formula": "MnRhAs6", "space_group": "C2/m", "property": "electric field gradients and quadrupole couplings", "method": {"name": "r²SCAN", "program": "dft", "known_error": "In our tests on 74 crystals, none a known magnet or with a U, 83 quadrupole couplings lay typically 10% from the measured ones, but small ones can be far off, and in four salts with nearly degenerate d orbitals Fe's Mössbauer splittings were mostly 1.6 to 3 times too large."}, "notes": ["The gradients are for atoms at rest. Vzz is the tensor's principal value of largest size. A coupling is the size of eQVzz/h, for the isotope's tabulated quadrupole moment Q (Stone, IAEA, INDC(NDS)-0833, 2021). A site's number counts its element's sites in the structure's order.", "The gradients are those of the magnetic state, whose order, uneven filling of the orbitals or slight distortion can give a site a gradient or an asymmetry that the structure's symmetry forbids. Where it makes a site's atoms differ, the largest is given. An NQR line leaves out the hyperfine field of that order, which would split it.", "The remaining notes are on the crystal's structure and ground state.", "r²SCAN can give a metal moments that are too large, or that the real one lacks, and can choose the wrong order."], "caution": "Some of these results are doubtful; see the notes after them.", "values": {"sites": {"Mn": {"Vzz_1e21_V_per_m2": -0.61, "asymmetry": 0.77, "isotope": "55Mn", "quadrupole_coupling_size_MHz": 4.89, "highest_NQR_line_MHz": 1.34}, "Rh": {"Vzz_1e21_V_per_m2": -1.65, "asymmetry": 0.4}, "As1": {"Vzz_1e21_V_per_m2": -15.7, "asymmetry": 0.83, "Vzz_axis": "along b", "isotope": "75As", "quadrupole_coupling_size_MHz": 118, "highest_NQR_line_MHz": 65.3}, "As2": {"Vzz_1e21_V_per_m2": -14.2, "asymmetry": 0.59, "Vzz_axis": "along b", "isotope": "75As", "quadrupole_coupling_size_MHz": 107, "highest_NQR_line_MHz": 56.4}, "As3": {"Vzz_1e21_V_per_m2": -14.8, "asymmetry": 0.67, "Vzz_axis": "at 34° to its shortest bond (to Rh)", "isotope": "75As", "quadrupole_coupling_size_MHz": 111, "highest_NQR_line_MHz": 59.8}, "As4": {"Vzz_1e21_V_per_m2": -14.7, "asymmetry": 0.66, "Vzz_axis": "along c", "isotope": "75As", "quadrupole_coupling_size_MHz": 111, "highest_NQR_line_MHz": 59.2}}}, "structure": {"cell": {"a": 12.112, "b": 8.53, "c": 8.537, "beta": 135.14}, "sites": [["Mn", "4e", 0.25, 0.25, 0], ["Rh", "4f", 0.25, 0.25, 0.5], ["As", "4i", 0.1441, 0, 0.2976], ["As", "4i", 0.1459, 0, 0.9978], ["As", "8j", 0.0013, 0.3488, 0.3559], ["As", "8j", 0.1512, 0.3547, 0.1517]], "relaxed_in": "r²SCAN", "starting_structure": "a guess, made by putting other elements into another crystal's structure, and relaxing or resizing it with learned potentials"}, "ground_state": {"method": "r²SCAN", "program": "dft", "energy_above_hull_meV_per_atom": 42, "magnetic_order": "antiferromagnetic"}, "notes_on_the_results": {"notes": ["By Löwdin's projections, As1's p orbital along the axis of Vzz holds 1.25 electrons, and the two across it 1.01 each on average; As3's p orbital along the axis of Vzz holds 1.29 electrons, and the two across it 1.05 each on average; As4's p orbital along the axis of Vzz holds 1.29 electrons, and the two across it 1.05 each on average. These counts move charge from anions to cations, so they compare only between sites with like neighbours, and to about 0.03 electron. In our tests such counts followed large changes of a gradient, but not always those of about 10%.", "At Mn and Rh, a coarser mesh of k-points may change the gradient by up to a quarter, or by 0.04 × 10²¹ V/m² where it is small.", "Where the asymmetry is near 1, Vzz's sign and axis say little."]}, "run_times": {"this_property": ["r²SCAN single point with electric field gradients, 2 runs (16 atoms, spin-polarised): 2.4 min (256 k-points) and 6.7 min (648 k-points) on 16 vCPUs (Intel Xeon).", "r²SCAN single point (16 atoms, 256 k-points, spin-polarised): 1.8 min on 16 vCPUs (AMD EPYC).", "Together these used 2.9 vCPU-hours."]}}